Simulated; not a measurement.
{"formula": "Ba5Au5Zn2", "space_group": "C2/m", "property": "Bader charges", "method": {"name": "r²SCAN, with Bader's analysis of the density", "program": "our DFT code", "known_error": "In our tests on over 100 crystals, our DFT code's and VASP's mean charges of an element differed by 0.01 e in the median, and by about 0.3 e at most, in perchlorates, where our DFT code's match a calculation with all the electrons."}, "notes": ["Sites are numbered by element in the order of the structure's list, and are given only where an element's atoms differ by 0.05 e or more.", "A Bader charge is not an oxidation state: in a salt it's usually smaller, and in an alloy it also counts how the atoms share the space.", "Our own script averages the atoms' charges, and gives any maximum of the density on a bond between two like atoms of a non-metal or metalloid to those atoms.", "Electrons between the atoms, as in an electride, count as an atom's unless the density has a maximum there.", "The values leave out spin–orbit coupling."], "structure": {"cell": {"a": 17.163, "b": 4.464, "c": 12.979, "beta": 131.64}, "sites": [["Ba", "2a", 0, 0, 0], ["Ba", "4i", 0.3205, 0, 0.421], ["Ba", "4i", 0.3773, 0, 0.182], ["Au", "2c", 0, 0, 0.5], ["Au", "4i", 0.0738, 0, 0.3206], ["Au", "4i", 0.2988, 0, 0.8533], ["Zn", "4i", 0.3815, 0, 0.7347]], "relaxed_in": "r²SCAN", "starting_structure": "a calculated one from the Alexandria database"}, "values": {"mean_charges_e": {"Ba": 1.24, "Au": -1.2, "Zn": -0.09}, "charges_of_unlike_sites_e": {"Au1": -1.08, "Au2": -1.16, "Au3": -1.31}, "mean_basin_volumes_Å3": {"Ba": 28.9, "Au": 36.9, "Zn": 21.2}}, "ground_state": {"method": "r²SCAN", "program": "our DFT code", "energy_above_hull_meV_per_atom": 42, "magnetic_order": "none"}, "run_times": {"this_property": ["Our DFT code, r²SCAN single point with Bader charges (12 atoms, 300 k-points): 26 s on 16 vCPUs (AMD EPYC)."]}}